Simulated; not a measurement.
{"material": "amorphous SiO₂/largely crystalline HfO₂ with an oxide layer of 75% Sn and 25% Ca", "family": "dipole layers between amorphous silica and largely crystalline hafnia", "design": {"dopant": "Ca", "codopant": "Sn", "share": 75}, "added_cations_1e14_per_cm2": {"Ca": 1.81, "Sn": 5.44}, "method": "Learned potentials made this structure. NEP89 quenched the two films, and PET-MAD relaxed them, and then, with every mass set to 25 u, melted the middle of the stack at 5000 K, held it at 3200 K for 4.5 ps, cooled it to 1400 K in 9 ps and then to 100 K, and relaxed it. r²SCAN at 500 eV (PAW, Γ point, dipole correction) then relaxed it for up to 12 steps, towards 0.12 eV/Å. Atoms tagged 0 stayed where the potentials put them, and those tagged 2 moved as one body. The undoped stacks' and crystalline oxides' values were calculated beforehand in the DFT code, with the same PAW files. A threshold shift is the vacuum step of a blank, which is the same stack with a layer of HfO₂, less this stack's.", "check_against_measurements": "This method missed its check: for six elements, differences between mean shifts were 0.32 V off, where 0.25 was allowed and predicting no change gives 0.44. That supports a large change's direction, and not its size. The other quantities are unchecked. No measured shift was compared for Ca. No measured shift was compared for Sn.", "limits": "There is no silicon channel, gate metal or fixed charge, and the layer was put at the interface by hand. The potentials have no explicit long-range electrostatics. PET-MAD's energies favour large dipoles more than r²SCAN's do, so it probably exaggerates differences between layers. The slab's free faces can set its gap. The melt's height is fixed by an assumed volume for each oxide, which the added thickness mostly repeats.", "note": "This is one small glass. Its step scatters from glass to glass by 0.6 to 1.2 V, depending on the layer, so only the mean of many is a prediction. A state's shares are as the DFT code divides it among the atoms, and another division would give other shares.", "zero_of_the_shifts": "The blank only adds HfO₂ to HfO₂, which should shift nothing, yet its vacuum step lies 0.26 ± 0.05 V from that of the stack with no layer, for an unknown cause. So the zero of these shifts is unsure by about that much, and those from the blank were mostly more negative than the measured ones. This layer's mean shift is negative from the blank and positive from the stack with no layer, so the calculation doesn't show which way it moves a threshold.", "threshold_shift_of_all_cells_V": {"mean": -0.205, "standard_error": 0.081, "cells": 120, "mean_from_the_stack_with_no_layer": 0.043}, "left_out_of_the_mean_because": "the gap was under 0.2 eV", "r2SCAN": {"vacuum_step_hafnia_less_silica_eV": 0.596, "slab_gap_eV": 0.024, "highest_filled_state_shares": {"O": 0.88, "Si": 0.01, "Hf": 0.03, "Sn": 0.07, "Ca": 0.0}, "lowest_empty_state_shares": {"O": 0.61, "Si": 0.04, "Hf": 0.01, "Sn": 0.35, "Ca": 0.0}, "threshold_shift_V": -2.184, "largest_force_left_eV_per_angstrom": 0.092, "dopants": {"Ca": {"effective_coordination_number": 5.5, "oxygen_bond_angstrom": 2.369, "share_of_its_oxygens_on_Si": 0.0, "share_of_its_oxygens_on_Hf": 0.9}, "Sn": {"effective_coordination_number": 4.14, "oxygen_bond_angstrom": 1.994, "share_of_its_oxygens_on_Si": 0.48, "share_of_its_oxygens_on_Hf": 0.38}}, "Si_O_Si_bridges": 43, "oxygens_on_one_Si": 10, "O_O_bonds": 0}, "structure_from_the_learned_potentials": {"cell_angstrom": [10.5, 10.5, 29.0], "elements": "O Si O O Si O O O O O O O Si Si O O Si Si O O Si O O O O O O Si Si O Si Si O Si Si Si O Si O O O Si Si O O O O O Si Si O O Si Si O O O O O O Si O O O O Si O O O O Si O O O O Hf O O Hf O O O O O O O Hf O O O O O O Hf O O O O Hf O O O Hf Hf O O Hf Hf O O O O O O O O Hf O Hf O Hf Hf O Hf O Hf O Hf O Hf Hf O Hf O O Hf O Hf Hf O O Hf O Hf O O O Sn O Ca O Sn Sn O Ca O O Sn Sn O Sn O O O O O", "tags": "1110101000100111000001001001111110110001010111110001001000010100101100101222221122111122212121221122121111222111111212221222212121112121222112111111111111111111111111", "positions_angstrom": [[2.45, 5.351, 10.272], [0.684, 8.293, 10.725], [9.231, 2.7, 11.121], [10.174, 3.996, 5.128], [7.125, 3.053, 13.223], [6.128, 1.006, 5.605], [5.494, 1.175, 10.023], [4.032, 7.667, 8.229], [0.287, 7.834, 7.443], [8.171, 8.088, 7.793], [7.177, 1.722, 12.214], [9.475, 1.37, 5.519], [5.433, 10.312, 6.5], [3.463, 4.286, 9.521], [9.909, 8.552, 9.771], [9.274, 0.196, 11.795], [9.619, 8.668, 8.193], [2.504, 10.096, 6.761], [2.319, 4.42, 5.506], [2.261, 8.677, 5.959], [0.765, 8.012, 5.899], [6.968, 7.166, 9.822], [1.303, 0.606, 6.388], [10.314, 9.224, 5.288], [0.099, 9.746, 13.913], [5.412, 8.695, 6.182], [7.575, 3.194, 5.429], [9.248, 6.646, 12.373], [5.149, 10.417, 11.008], [4.951, 4.671, 10.148], [6.726, 7.775, 11.297], [8.367, 1.369, 11.189], [10.466, 4.257, 9.626], [4.936, 7.294, 6.925], [5.309, 5.116, 11.708], [9.875, 4.122, 11.1], [6.409, 2.52, 7.732], [6.594, 1.3, 8.793], [6.242, 6.45, 7.372], [2.939, 2.858, 10.118], [8.523, 5.543, 8.351], [0.195, 0.055, 12.575], [10.264, 0.127, 6.172], [7.969, 1.129, 9.615], [1.603, 5.649, 14.07], [1.109, 9.65, 11.497], [5.612, 6.733, 11.861], [6.35, 9.366, 11.26], [9.132, 2.937, 5.836], [0.816, 5.0, 5.76], [6.099, 10.469, 7.983], [2.005, 7.839, 9.941], [6.217, 2.586, 6.106], [9.75, 4.507, 8.225], [0.268, 7.139, 11.805], [9.269, 3.171, 7.44], [0.504, 5.069, 7.358], [4.152, 6.164, 6.048], [0.719, 6.55, 5.195], [4.024, 9.421, 10.347], [3.755, 4.588, 6.279], [9.369, 6.203, 13.895], [2.544, 9.824, 8.353], [3.454, 4.271, 7.842], [4.269, 0.685, 12.189], [7.463, 6.754, 8.365], [6.553, 4.276, 12.286], [8.92, 5.384, 11.392], [3.888, 0.28, 6.359], [4.923, 3.544, 5.78], [3.202, 8.634, 9.214], [9.679, 10.195, 7.635], [1.394, 0.498, 19.618], [2.735, 2.419, 21.852], [0.009, 2.41, 22.047], [4.139, 7.66, 22.343], [2.767, 0.662, 23.804], [8.019, 0.662, 23.804], [10.338, 4.174, 18.619], [3.578, 2.036, 17.962], [0.003, 5.907, 22.052], [8.013, 4.161, 23.818], [1.29, 4.147, 20.046], [6.285, 2.322, 18.178], [3.778, 4.119, 20.085], [3.716, 6.189, 18.178], [9.386, 4.157, 22.343], [2.763, 4.159, 23.813], [0.328, 0.655, 23.862], [9.097, 5.827, 18.21], [2.727, 5.904, 21.855], [6.619, 4.179, 19.984], [7.976, 5.905, 21.857], [7.621, 5.889, 19.698], [7.986, 2.421, 21.857], [0.01, 9.405, 22.044], [6.391, 6.04, 18.124], [3.88, 7.635, 20.259], [1.477, 2.41, 23.435], [8.016, 7.658, 23.808], [1.123, 5.77, 18.12], [5.575, 7.665, 23.872], [5.186, 7.616, 18.421], [10.293, 0.86, 18.451], [0.307, 0.552, 16.529], [9.138, 4.19, 20.236], [4.139, 4.161, 22.342], [6.728, 2.413, 23.44], [5.256, 9.41, 22.051], [6.611, 0.546, 19.932], [9.132, 0.621, 20.188], [9.165, 7.66, 20.15], [6.617, 7.74, 19.985], [1.126, 2.559, 18.148], [3.046, 1.632, 14.814], [0.325, 7.658, 23.867], [2.291, 2.644, 16.341], [5.579, 0.661, 23.865], [9.391, 7.656, 22.34], [5.572, 4.161, 23.871], [7.826, 9.382, 19.683], [4.145, 0.663, 22.339], [2.764, 7.658, 23.81], [6.723, 5.91, 23.443], [5.26, 2.414, 22.05], [7.575, 2.45, 19.716], [5.252, 5.913, 22.056], [2.68, 9.41, 19.797], [2.734, 9.408, 21.854], [2.523, 5.876, 19.714], [10.335, 7.446, 18.378], [9.077, 2.493, 18.291], [1.476, 9.405, 23.435], [1.078, 1.429, 12.523], [7.986, 9.408, 21.855], [2.56, 2.435, 19.714], [0.322, 4.157, 23.869], [9.396, 0.657, 22.337], [6.726, 9.41, 23.437], [3.901, 0.744, 20.218], [9.399, 9.411, 18.169], [1.472, 5.905, 23.439], [6.547, 9.362, 17.977], [5.208, 0.654, 18.393], [5.62, 9.79, 13.995], [5.386, 0.477, 16.321], [8.142, 8.993, 15.376], [2.189, 5.366, 12.243], [0.471, 3.682, 15.869], [2.594, 6.313, 16.203], [0.502, 7.902, 16.498], [2.544, 1.223, 11.177], [9.982, 9.436, 15.787], [5.024, 7.728, 16.332], [5.065, 4.205, 18.005], [3.906, 9.416, 18.288], [0.537, 4.15, 12.253], [4.86, 1.047, 14.447], [6.244, 9.171, 15.826], [8.116, 7.748, 12.134], [10.273, 4.485, 14.28], [3.322, 4.212, 16.311], [8.597, 3.423, 13.803], [4.019, 4.822, 12.646], [1.402, 7.836, 19.578], [6.028, 2.646, 14.319]]}, "structure_after_r2SCAN": {"cell_angstrom": [10.5, 10.5, 29.0], "elements": "O Si O O Si O O O O O O O Si Si O O Si Si O O Si O O O O O O Si Si O Si Si O Si Si Si O Si O O O Si Si O O O O O Si Si O O Si Si O O O O O O Si O O O O Si O O O O Si O O O O Hf O O Hf O O O O O O O Hf O O O O O O Hf O O O O Hf O O O Hf Hf O O Hf Hf O O O O O O O O Hf O Hf O Hf Hf O Hf O Hf O Hf O Hf Hf O Hf O O Hf O Hf Hf O O Hf O Hf O O O Sn O Ca O Sn Sn O Ca O O Sn Sn O Sn O O O O O", "tags": "1110101000100111000001001001111110110001010111110001001000010100101100101222221122111122212121221122121111222111111212221222212121112121222112111111111111111111111111", "positions_angstrom": [[2.425, 5.312, 10.259], [0.693, 8.296, 10.718], [9.241, 2.68, 11.08], [10.174, 3.996, 5.128], [7.118, 3.045, 13.193], [6.128, 1.006, 5.605], [5.492, 1.175, 10.011], [4.032, 7.667, 8.229], [0.287, 7.834, 7.443], [8.171, 8.088, 7.793], [7.178, 1.717, 12.178], [9.475, 1.37, 5.519], [5.433, 10.312, 6.5], [3.459, 4.273, 9.514], [9.917, 8.549, 9.766], [9.276, 0.176, 11.766], [9.619, 8.668, 8.193], [2.504, 10.096, 6.761], [2.319, 4.42, 5.506], [2.261, 8.677, 5.959], [0.765, 8.012, 5.899], [6.963, 7.152, 9.82], [1.303, 0.606, 6.388], [10.314, 9.224, 5.288], [0.1, 9.653, 13.859], [5.412, 8.695, 6.182], [7.575, 3.194, 5.429], [9.247, 6.64, 12.372], [5.149, 10.404, 10.981], [4.941, 4.671, 10.134], [6.718, 7.766, 11.293], [8.375, 1.356, 11.168], [10.467, 4.251, 9.619], [4.936, 7.294, 6.925], [5.294, 5.11, 11.697], [9.884, 4.102, 11.097], [6.409, 2.52, 7.732], [6.594, 1.3, 8.793], [6.242, 6.45, 7.372], [2.973, 2.79, 10.023], [8.523, 5.543, 8.351], [0.187, 0.011, 12.556], [10.264, 0.127, 6.172], [7.972, 1.107, 9.596], [1.569, 5.653, 14.042], [1.127, 9.667, 11.457], [5.596, 6.729, 11.854], [6.355, 9.359, 11.23], [9.132, 2.937, 5.836], [0.816, 5.0, 5.76], [6.099, 10.469, 7.983], [2.012, 7.821, 9.94], [6.217, 2.586, 6.106], [9.75, 4.507, 8.225], [0.264, 7.147, 11.799], [9.269, 3.171, 7.44], [0.504, 5.069, 7.358], [4.152, 6.164, 6.048], [0.719, 6.55, 5.195], [4.027, 9.41, 10.337], [3.755, 4.588, 6.279], [9.348, 6.194, 13.894], [2.544, 9.824, 8.353], [3.454, 4.271, 7.842], [4.287, 0.685, 12.168], [7.463, 6.754, 8.365], [6.538, 4.266, 12.257], [8.939, 5.369, 11.395], [3.888, 0.28, 6.359], [4.923, 3.544, 5.78], [3.199, 8.63, 9.213], [9.679, 10.195, 7.635], [1.42, 0.437, 19.501], [2.763, 2.368, 21.752], [0.037, 2.36, 21.947], [4.167, 7.609, 22.243], [2.795, 0.611, 23.704], [8.047, 0.612, 23.704], [10.361, 4.123, 18.5], [3.585, 1.974, 17.841], [0.031, 5.856, 21.952], [8.041, 4.11, 23.718], [1.306, 4.099, 19.945], [6.28, 2.302, 18.138], [3.805, 4.068, 19.94], [3.732, 6.146, 18.07], [9.414, 4.106, 22.243], [2.791, 4.108, 23.713], [0.356, 0.605, 23.762], [9.114, 5.777, 18.093], [2.754, 5.854, 21.755], [6.684, 4.131, 19.939], [8.004, 5.854, 21.757], [7.671, 5.861, 19.613], [8.014, 2.37, 21.757], [0.037, 9.354, 21.944], [6.388, 5.945, 18.066], [3.905, 7.582, 20.143], [1.504, 2.359, 23.335], [8.044, 7.607, 23.708], [1.144, 5.721, 18.018], [5.602, 7.614, 23.772], [5.198, 7.564, 18.362], [10.323, 0.817, 18.348], [0.355, 0.509, 16.42], [9.154, 4.143, 20.119], [4.167, 4.11, 22.242], [6.756, 2.362, 23.34], [5.283, 9.359, 21.951], [6.63, 0.48, 19.843], [9.151, 0.574, 20.058], [9.183, 7.607, 20.023], [6.638, 7.693, 19.89], [1.139, 2.502, 18.059], [3.059, 1.584, 14.69], [0.352, 7.608, 23.767], [2.292, 2.565, 16.264], [5.607, 0.61, 23.765], [9.419, 7.605, 22.24], [5.6, 4.11, 23.771], [7.852, 9.33, 19.596], [4.173, 0.612, 22.239], [2.792, 7.607, 23.71], [6.751, 5.86, 23.343], [5.288, 2.363, 21.95], [7.622, 2.365, 19.631], [5.28, 5.862, 21.956], [2.697, 9.357, 19.712], [2.761, 9.358, 21.754], [2.547, 5.829, 19.622], [10.363, 7.384, 18.28], [9.094, 2.438, 18.18], [1.503, 9.355, 23.335], [1.024, 1.424, 12.566], [8.013, 9.358, 21.755], [2.581, 2.382, 19.629], [0.349, 4.106, 23.769], [9.424, 0.607, 22.237], [6.754, 9.359, 23.337], [3.921, 0.7, 20.1], [9.431, 9.36, 18.03], [1.5, 5.854, 23.339], [6.57, 9.305, 17.886], [5.215, 0.604, 18.337], [5.57, 9.726, 13.954], [5.446, 0.449, 16.26], [8.15, 9.029, 15.253], [2.164, 5.382, 12.226], [0.432, 3.622, 15.839], [2.586, 6.301, 16.142], [0.513, 7.835, 16.387], [2.565, 1.364, 11.324], [9.986, 9.386, 15.748], [5.084, 7.646, 16.246], [5.028, 4.15, 17.83], [3.928, 9.363, 18.187], [0.56, 4.107, 12.235], [4.888, 1.005, 14.425], [6.269, 9.124, 15.772], [8.109, 7.733, 12.119], [10.251, 4.481, 14.278], [3.273, 4.155, 16.199], [8.595, 3.421, 13.746], [3.987, 4.796, 12.606], [1.429, 7.793, 19.462], [6.024, 2.62, 14.282]]}, "run_times": ["melt and quench of 2 cells with the learned potential PET-MAD, 64 runs (166 atoms): 2,030 to 5,473 s each on 4 vCPUs (AMD EPYC, Intel Xeon).", "r²SCAN relaxation, 126 runs (166 atoms): 122 to 878 s each on 16 vCPUs (AMD EPYC, Intel Xeon).", "HSE06 single point, 4 runs (166 atoms): 543 to 712 s each on 16 vCPUs (AMD EPYC, Intel Xeon)."]}